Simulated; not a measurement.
{"material": "amorphous C₇₆H₁₄B₁₀ at 1.926 g/cm³", "nominal_atomic_percent": {"B": 10.0, "C": 76.0, "H": 14.0}, "how_its_cells_were_made": "Learned potentials (NEPs) cooled 6 melts of about 109 atoms (starting temperature 4000 K) at 35 to 140 K/ps, at the stated density. Of several coolings of each, the amorphous one of lowest energy was annealed by the learned potential PET-MAD. The amorphous ones were 4 from NEP89. VASP, in r²SCAN+rVV10 without spin, then relaxed each glass's atoms at 0 K. Springs hindered gas molecules from forming while it was hot. The density is an input. So fast a quench leaves far more dangling bonds than a real film has, and the composition may really crystallise or unmix.", "cells": 4, "density": {"method": "It's an input.", "g_per_cm3": 1.93}, "pressure": {"method": "The static pressure at that density, in r²SCAN+rVV10 by our DFT code.", "known_error": "It was within 1.5 GPa of VASP's in 19 films. It depends on the quench, and isn't a prediction of a deposited film's stress.", "gpa": 0.4}, "thermal_conductivity": {"method": "Calculated by the harmonic theory of Allen and Feldman, in r²SCAN+rVV10 without spin, by our plane-wave PAW DFT code. That relaxed each cell's atoms again at its volume, to 0.003 eV/Å, and found its force constants by perturbation theory, at 500 eV and the k-point (¼, ¼, ¼). They were interpolated to 4×4×4 wavevectors. The long-ranged forces of the Born charges are left out in every cell, where the filled and empty levels at that k-point, which may be a defect's, lie within 0.5 eV, and the levels there are smeared by 0.05 eV. A mode's diffusivity sums its couplings to the others by the heat flux, and we gave that sum's delta function a Gaussian's standard deviation of 2.6 meV, which is four spacings of the lower half of the modes. The modes have Bose–Einstein statistics, and the structure is frozen at every temperature. Anharmonicity, the long free paths of sound waves, any electrons' heat and a film's interfaces are left out.", "known_error": "It failed its check, and can read far too low. For 17 films of silicon nitride, silicon and carbon at room temperature, it gave a median 0.7 of the measured value, and 0.4 to 1.0 for eight in ten. It told them apart no better than one constant does. Hydrogenated silicon came out at a third of the measured value, and a bulk diamond-like carbon at under a tenth. Three carbon films read 0.8 to 1.5 at room temperature, and 0.4 to 0.9 at 100 K.", "numerical_tests": "In tests on ten networks' cells, more k-points moved the value at 300 K by 1% or less, and the Born charges' forces by up to 3%. Twice the atoms raised silicon's by 11%. VASP's force constants, with our own sum, agreed within about 1% in one cell.", "cautions": ["Some of these results are doubtful; see the notes after them."], "at_300_k_w_per_m_k": 1.57, "its_standard_error_over_the_cells": 0.04, "by_cell_at_300_k_w_per_m_k": {"1": 1.68, "2": 1.57, "3": 1.47, "4": 1.56}, "thermal_diffusivity_at_300_k_mm2_per_s": 0.942, "by_temperature_w_per_m_k": {"100 K": 0.431, "150 K": 0.751, "200 K": 1.06, "250 K": 1.33, "300 K": 1.57, "400 K": 1.92, "500 K": 2.15, "600 K": 2.31}, "notes_on_the_results": {"cautions": ["In cells 1, 3 and 4, halving or doubling the Gaussian changes the value at 100 K by 12 to 13%."]}}, "minimum_thermal_conductivity": {"method": "Cahill and Pohl's formula, for comparison, with the speeds of sound from Voigt's averages of VASP's r²SCAN+rVV10 elastic constants. For those a learned potential proposed how the ions follow a strain.", "known_error": "For 17 films, the value at 300 K was a median 0.75 of the measured one, and 0.55 to 1.5 for eight in ten. It told them apart no better than one constant does.", "longitudinal_and_transverse_speeds_km_per_s": [10.7, 6.13], "at_300_k_w_per_m_k": 1.8, "at_high_temperature_w_per_m_k": 3.0}, "thermodynamics": {"method": "Our harmonic sums over the same r²SCAN+rVV10 modes of our DFT code, at constant volume.", "known_error": "They weren't checked against measurements. They leave out anharmonicity, expansion, the glass transition and the configurational entropy.", "heat_capacity_j_per_g_k": {"100 K": 0.173, "150 K": 0.334, "200 K": 0.511, "250 K": 0.691, "300 K": 0.864, "400 K": 1.17, "500 K": 1.42, "600 K": 1.61}, "vibrational_entropy_at_300_k_j_per_k_and_mole_of_atoms": 6.04, "zero_point_energy_mev_per_atom": 178.0}, "vibrations": {"method": "Our sums over the same harmonic r²SCAN+rVV10 modes and Allen–Feldman diffusivities of our DFT code, with the cells pooled. A participation ratio is 1 where all atoms share a mode's energy equally.", "known_error": "They weren't checked against measurements. In four cells of various glasses, VASP's wavenumbers agreed within about 5 cm⁻¹ (root mean square). So small a cell describes the lowest band poorly, and overstates a localised mode's participation ratio.", "columns": ["per cent of the modes", "their mean diffusivity in mm²/s", "per cent of the conductivity at 300 K", "their mean participation ratio at Γ"], "by_wavenumber_per_cm": {"0 to 200": [4.9, 1.429, 20.0, 0.38], "200 to 400": [11.2, 1.114, 31.0, 0.44], "400 to 600": [13.6, 0.957, 24.4, 0.48], "600 to 800": [16.2, 0.787, 16.1, 0.47], "800 to 1000": [11.8, 0.627, 5.8, 0.36], "1000 to 1200": [12.2, 0.388, 2.1, 0.3], "1200 to 1400": [14.2, 0.157, 0.5, 0.24], "1400 to 1600": [10.0, 0.064, 0.1, 0.14], "1600 to 1800": [1.2, 0.01, 0.0, 0.04], "2000 to 2200": [0.2, 0.0, 0.0, 0.02], "2600 to 2800": [0.2, 0.0, 0.0, 0.01], "2800 to 3000": [1.5, 0.0, 0.0, 0.01], "3000 to 3200": [2.5, 0.001, 0.0, 0.01], "3200 to 3400": [0.5, 0.0, 0.0, 0.01]}}, "notes_on_the_results": {"remarks": ["2 of the 6 melts ended with crystallites or stacked layers, and are left out."]}, "run_times": ["r²SCAN+rVV10 relaxation, perturbation theory and Allen–Feldman sums in our DFT code, 4 runs (108 to 109 atoms): 307 to 407 s each on 16 vCPUs (AMD EPYC)."]}